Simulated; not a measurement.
{"material": "amorphous Fe₄₀B₃₀Co₃₀", "nominal_atomic_percent": {"B": 30.0, "Co": 30.0, "Fe": 40.0}, "how_its_cells_were_made": "The learned potential PET-OMat-S 1.0 cooled 4 melts of about 100 atoms (starting temperature 2700 to 2800 K) at 73 to 77 K/ps, with its pressure corrected to DFT's, to 45% of their starting temperature, and then to 300 K in a few ps. VASP, in r²SCAN at one k-point, with collinear spin from a ferromagnetic start, then relaxed each glass's atoms and volume at 0 K. So fast a quench leaves more disorder than a real glass has, and the composition may really crystallise or unmix.", "cell": "Number 2 of 4. One cell's values scatter about the glass's.", "atoms_in_the_cell": {"B": 30, "Co": 30, "Fe": 40}, "structure": {"method": "A learned potential's quench, relaxed in r²SCAN by VASP.", "cubic_cell_side_angstrom": 9.836, "positions_angstrom": {"B": [[5.94, 2.32, 8.12], [4.75, 3.36, 1.15], [1.38, 3.19, 4.39], [9.09, 2.98, 9.05], [7.59, 1.73, 8.72], [4.37, 2.4, 4.31], [9.67, 7.11, 9.76], [3.26, 3.5, 6.97], [0.1, 4.04, 8.04], [2.78, 6.82, 4.94], [8.83, 9.49, 1.69], [0.43, 9.07, 6.13], [2.44, 8.52, 9.13], [9.81, 8.4, 4.45], [6.33, 2.7, 2.11], [0.63, 2.1, 3.33], [6.27, 8.05, 9.45], [8.14, 5.37, 2.04], [4.07, 5.86, 9.1], [1.98, 5.68, 1.94], [3.82, 9.63, 8.69], [6.83, 7.41, 4.76], [3.48, 7.99, 3.67], [7.33, 3.5, 5.6], [9.08, 8.81, 9.82], [4.92, 5.26, 4.7], [0.17, 0.59, 7.22], [7.83, 6.03, 7.47], [9.54, 8.02, 2.58], [2.3, 5.52, 6.18]], "Co": [[5.79, 1.93, 0.23], [6.2, 5.93, 8.75], [0.1, 6.24, 1.66], [8.16, 9.7, 7.53], [8.05, 2.62, 0.83], [3.27, 4.04, 4.94], [6.48, 9.35, 5.39], [6.65, 5.57, 5.79], [8.61, 1.52, 2.84], [2.56, 0.53, 0.21], [2.43, 3.68, 2.54], [3.31, 1.69, 5.96], [4.92, 9.39, 0.71], [7.43, 4.04, 3.42], [1.54, 7.5, 3.22], [8.04, 7.53, 8.7], [2.88, 9.55, 2.46], [5.35, 6.76, 1.02], [9.72, 3.94, 2.53], [0.94, 8.64, 0.96], [1.0, 1.34, 5.52], [3.01, 2.75, 0.32], [4.24, 9.34, 6.62], [0.93, 1.83, 1.33], [4.95, 3.9, 3.09], [3.68, 6.01, 3.22], [3.64, 5.01, 0.96], [4.79, 7.35, 5.1], [2.55, 1.6, 3.71], [7.87, 8.64, 3.49]], "Fe": [[8.91, 4.92, 5.99], [2.68, 7.36, 7.18], [8.59, 5.15, 9.69], [6.4, 2.0, 4.18], [4.81, 3.92, 8.77], [5.37, 8.33, 2.86], [6.81, 1.58, 6.49], [5.85, 0.07, 8.24], [2.31, 9.06, 5.04], [6.2, 7.68, 7.07], [0.58, 0.06, 3.16], [0.23, 6.05, 7.86], [2.45, 4.74, 8.32], [8.46, 7.67, 6.12], [7.66, 7.4, 1.32], [4.38, 1.55, 2.2], [3.25, 7.59, 1.34], [2.12, 0.09, 7.47], [9.11, 2.96, 4.69], [4.53, 0.24, 4.38], [0.49, 8.42, 8.18], [4.39, 7.74, 8.73], [4.37, 5.56, 6.9], [6.33, 6.11, 3.21], [8.8, 6.34, 3.9], [3.96, 1.74, 8.17], [7.41, 9.79, 0.14], [8.99, 2.35, 7.03], [7.32, 3.92, 7.83], [1.28, 5.27, 4.1], [1.0, 4.14, 0.37], [6.44, 4.6, 1.01], [1.44, 2.31, 8.23], [1.22, 3.86, 6.29], [1.86, 6.58, 9.62], [9.67, 0.9, 9.3], [8.67, 0.43, 5.15], [0.84, 7.01, 5.68], [6.66, 0.5, 2.27], [5.3, 3.39, 6.22]]}}, "density": {"method": "The volume that VASP's r²SCAN gave after the learned potential's quench.", "known_error": "Against 31 measured amorphous metals it was 3% high on average, and its root-mean-square error in a change was 9%.", "g_per_cm3": 7.55}}